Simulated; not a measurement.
{"formula": "C10H8AuCl2N3O3", "space_group": "C2/c", "property": "spin–orbit splittings at the band edges", "method": {"name": "r²SCAN with spin–orbit coupling", "program": "dft", "known_error": "In our tests on 11 semiconductors with no atom heavier than tellurium, r²SCAN's split-off energies were typically 5% under the measured ones (in Carrier and Wei, arXiv:cond-mat/0403409), while its gaps are usually too narrow, and its spin splittings have had only one test against measurement (Sakano et al., arXiv:1205.3005)."}, "notes": ["The bands, and so the gap, were made self-consistent with spin–orbit coupling, with no atom moved.", "The crystal has an inversion, which with time reversal keeps every level twofold, so no band's spins are split.", "Coordinates of k are in the reciprocal axes of the conventional cell."], "caution": "The crystal's structure or ground state is in some doubt; see the notes after the results.", "values": {"r²SCAN_gap_without_the_coupling_eV": 1.3, "r²SCAN_gap_with_the_coupling_eV": 1.34, "valence_top_at": "zone-boundary point k = (0, 1, 0)", "conduction_bottom_at": "Γ", "valence_spin_splitting_meV": 0, "valence_spin_splitting_coefficient_α_eV_Å": 0, "conduction_spin_splitting_meV": 0, "conduction_spin_splitting_coefficient_α_eV_Å": 0}, "structure": {"cell": {"a": 6.747, "b": 13.879, "c": 12.63, "beta": 93.29}, "sites": [["Au", "4e", 0, 0.1701, 0.25], ["C", "8f", 0.0549, 0.0302, 0.8012], ["C", "8f", 0.1124, 0.1127, 0.8568], ["C", "8f", 0.203, 0.0675, 0.4353], ["C", "8f", 0.2155, 0.1033, 0.9545], ["C", "8f", 0.2382, 0.4875, 0.0054], ["O", "4e", 0, 0.5222, 0.25], ["O", "8f", 0.0928, 0.3421, 0.8233], ["N", "4e", 0, 0.6122, 0.25], ["N", "8f", 0.1006, 0.058, 0.3423], ["H", "8f", 0.0769, 0.1835, 0.8246], ["H", "8f", 0.1588, 0.4965, 0.9289], ["H", "8f", 0.2352, 0.1405, 0.461], ["H", "8f", 0.2395, 0.3337, -0.0003], ["Cl", "8f", 0.1211, 0.2878, 0.3615]], "relaxed_in": "r²SCAN+rVV10", "starting_structure": "a measured one from the Crystallography Open Database"}, "ground_state": {"method": "r²SCAN+rVV10", "program": "dft", "energy_above_hull_meV_per_atom": 420, "magnetic_order": "none"}, "notes_on_the_results": {"notes": ["Without the coupling, neither edge is a threefold level that lies clear of the other bands, so no split-off energy is given.", "The remaining notes are on the crystal's structure and ground state.", "Its volume ends 6% smaller than in the measured structure from which it began. The calculation leaves out thermal and zero-point expansion.", "In our tests on crystals of molecules, so narrow a gap in r²SCAN+rVV10 was typically 25 to 40% narrower than HSE06's."]}, "run_times": {"this_property": ["r²SCAN single point, 2 runs (54 atoms): 5 s (16 k-points) and 10 s (75 k-points) on 16 vCPUs (AMD EPYC).", "r²SCAN single point with band energies, 2 runs (54 atoms, 16 k-points): 11 s (bands at 20 k-points) and 39 s (bands at 46 k-points) on 16 vCPUs (Intel Xeon).", "r²SCAN+SOC single point with band energies (54 atoms, 16 k-points, with a search for the band edges over many further k-points): 28 s on 16 vCPUs (AMD EPYC).", "Together these used 25 vCPU-minutes."]}}